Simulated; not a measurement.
{"formula": "CdAlRhS4", "space_group": "P4_122", "property": "Bader charges", "method": {"name": "r²SCAN, with Bader's analysis of the density", "program": "our DFT code", "known_error": "In our tests on over 100 crystals, our DFT code's and VASP's mean charges of an element differed by 0.01 e in the median, and by about 0.3 e at most, in perchlorates, where our DFT code's match a calculation with all the electrons."}, "notes": ["Sites are numbered by element in the order of the structure's list, and are given only where an element's atoms differ by 0.05 e or more.", "A Bader charge is not an oxidation state: in a salt it's usually smaller, and in an alloy it also counts how the atoms share the space.", "Our own script averages the atoms' charges, and gives any maximum of the density on a bond between two like atoms of a non-metal or metalloid to those atoms.", "The remaining notes are on the crystal's structure and ground state.", "The gap in r²SCAN is typically 20 to 30% too narrow, by our tests."], "values": {"mean_charges_e": {"Cd": 0.92, "Al": 2.34, "Rh": 0.65, "S": -0.98}, "charges_of_unlike_sites_e": {"S1": -1.13, "S2": -0.83}, "mean_basin_volumes_Å3": {"Cd": 20.0, "Al": 4.8, "Rh": 14.4, "S": 23.7}}, "structure": {"cell": {"a": 7.233, "c": 10.233}, "sites": [["Cd", "4c", 0.2576, 0.2576, 0.375], ["Al", "4a", 0, 0.2456, 0], ["Rh", "4b", 0.5, 0.2472, 0], ["S", "8d", 0.0277, 0.2529, 0.7632], ["S", "8d", 0.2521, 0.4635, 0.9818]], "relaxed_in": "r²SCAN", "starting_structure": "a calculated one from the Open Quantum Materials Database"}, "ground_state": {"method": "r²SCAN", "program": "our DFT code", "energy_above_hull_meV_per_atom": 0, "magnetic_order": "none"}, "run_times": {"this_property": ["Our DFT code, r²SCAN single point with Bader charges (28 atoms, 72 k-points): 59 s on 4 vCPUs (Intel Xeon)."]}}